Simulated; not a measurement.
{"formula": "C7H5N3O", "space_group": "P2_1/c", "property": "effective masses", "method": {"name": "r²SCAN+rVV10 without spin–orbit coupling or phonons, as the bare bands' conductivity masses, averaged over each edge's carriers at 300 K", "program": "The DFT code and BoltzTraP2 26.3.1", "known_error": "We have no test on bands as narrow as its holes', whose masses depend strongly on the functional, and whose real carriers often hop as small polarons, while in our tests the electrons' masses of 12 semiconductors were 8% off HSE06's."}, "notes": ["A carrier's mass is the harmonic mean over directions.", "The distance to the next band is the least at one k-point, among the states within 0.1 eV of the edge.", "Coordinates of k are in the reciprocal axes of the conventional cell.", "The remaining notes are on the crystal's structure and ground state.", "The gap in r²SCAN+rVV10 is typically 20 to 30% too narrow, by our tests."], "caution": "Some of these results are doubtful; see the notes after them.", "values": {"electron_mass_mₑ": 2.3, "electron_masses_by_direction_mₑ": {"along c": 1.9, "normal to the bc plane": 2.4, "along b": 2.8}, "electron_density_of_states_mass_mₑ": 2.1, "effective_density_of_conduction_states_at_300_K_per_cm3": 7.8e+19, "conduction_bottom_at": "zone-boundary point k = (0.5, 0, 0)", "distance_to_the_next_conduction_band_eV": 0.0, "hole_mass_mₑ": 4.7, "hole_masses_by_direction_mₑ": {"at 16° from the normal to the ab plane": 2.2, "at 16° from a": 9.2, "along b": 12}, "hole_density_of_states_mass_mₑ": 5.3, "effective_density_of_valence_states_at_300_K_per_cm3": 3e+20, "valence_top_at": "zone-boundary point k = (0.5, 0, 0)", "distance_to_the_next_valence_band_eV": 0.0}, "structure": {"cell": {"a": 3.611, "b": 13.691, "c": 12.813, "beta": 90.46}, "sites": [["C", "4e", 0.0491, 0.1466, 0.3857], ["C", "4e", 0.0505, 0.6656, 0.5503], ["C", "4e", 0.1033, 0.2362, 0.0138], ["C", "4e", 0.1075, 0.7122, 0.1836], ["C", "4e", 0.1596, 0.6911, 0.6515], ["C", "4e", 0.3265, 0.6179, 0.7206], ["C", "4e", 0.3931, 0.5219, 0.6815], ["H", "4e", 0.0941, 0.0711, 0.3637], ["H", "4e", 0.0864, 0.5923, 0.5204], ["H", "4e", 0.1948, 0.2185, 0.0922], ["H", "4e", 0.1919, 0.6882, 0.2606], ["H", "4e", 0.3136, 0.1078, 0.5608], ["O", "4e", 0.4211, 0.0699, 0.6295], ["N", "4e", 0.153, 0.1715, 0.4827], ["N", "4e", 0.4569, 0.0551, 0.149], ["N", "4e", 0.4276, 0.6418, 0.8149]], "relaxed_in": "r²SCAN+rVV10", "starting_structure": "a measured one from the Crystallography Open Database"}, "ground_state": {"method": "r²SCAN+rVV10", "program": "dft", "energy_above_hull_meV_per_atom": 379, "magnetic_order": "none"}, "notes_on_the_results": {"notes": ["A check of the slopes at some points suggests that the interpolation makes the holes about 12% too heavy.", "The remaining notes are on the crystal's structure and ground state.", "Its volume ends 6% smaller than in the measured structure from which it began. The calculation leaves out thermal and zero-point expansion."]}, "run_times": {"this_property": ["r²SCAN+rVV10 single point with band energies, 5 runs (64 atoms, 20 k-points): from 17 s (bands at 33 k-points) to 2.0 min (bands at 320 k-points) on 16 vCPUs, summing to 4.4 min.", "BoltzTraP2, band interpolation and Boltzmann transport (64 atoms, 16 bands, 349 irreducible k-points): 5 s on 4 vCPUs (AMD EPYC).", "Together these used 71 vCPU-minutes."]}}